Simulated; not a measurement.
{"defect": "Y in place of Si", "place": "2.6 Å from the electrode's outer plane at interface 1", "stack": "amorphous SiO₂ between Ru(0001) electrodes with 1.1 more O per nm²", "series": ["Y in place of the oxide's cation, in a stack of amorphous SiO₂ between Ru(0001) electrodes with 1.1 more O per nm², by its depth", "Impurities in place of the oxide's cation at interface 1, in a stack of amorphous SiO₂ between Ru(0001) electrodes with 1.1 more O per nm², by the element", "Y in place of the oxide's cation at the interface, for amorphous SiO₂ between electrodes, by the electrode"], "model": "The clean cell has 185 atoms and an area of 95 Å², with sides of 9.8 and 9.8 Å. It repeats the electrode and the oxide with no vacuum, so it's a shorted capacitor with two interfaces, whose outer planes of metal are 21.1 Å apart. The electrode is 5 atomic planes of hcp Ru(0001). It has r²SCAN's lattice. The oxide has 1 O atom beyond its formula for each interface. The learned potential PET-MAD melted the oxide and cooled it over 19 ps to its bulk's density, with springs that kept the electrode whole, the silica fully bonded and the layers from mixing. r²SCAN took the lowest of 2 such stacks, tried 14 local disturbances on it (none of the last round lowered it by over 0.06 eV), and relaxed its atoms and period. A later switch of two bonds lowered it by 0.7 eV, and is included. It is one model, and a real interface has many structures. A barrier comes from a straight line through the oxide's inner potentials, extended towards the metal, though in a glass they can bend. ", "method": "Plane-wave PAW DFT, with waves that fade out about a cutoff of 510 eV and end at 561, a shifted 2×2×1 k-mesh and 0.2 eV of Gaussian smearing, extrapolated to none. The meta-GGA r²SCAN relaxed all the atoms. The screened hybrid HSE06, the meta-GGA LAK and the GGA PBEsol are single points on its structures. Each functional's last run had a search for lower electronic states, and a free spin unless a note says otherwise. A hybrid gives the oxide the widest gap of these, and is the least suited to the metal. The learned potential PET-MAD relaxed 13 starts at this site. r²SCAN relaxed 3 of the resulting forms. Before r²SCAN's lowest form was chosen, another learned potential relaxed 64 distortions of the best so far, and r²SCAN relaxed 3 of the new forms that it gave. The lattice is the clean stack's. Every formation energy includes r²SCAN's step to a 4×4×1 mesh, which is −0.13 eV. The oxide's band edges are its bulk's in the same functional, lined up by the potential at its inner atoms. A glass's lie in the tails of its bands. The cell is neutral, so any charge on the defect comes from the electrodes, whose Fermi level sets it. Every value is for this cell's 10.5 × 10¹³ defects per cm², with no correction to a lone defect. Inside the oxide that density favours smaller charges, lowers a positive defect's levels and raises a negative one's. No value has vibrations or temperature.", "known_errors": "Against 10 measured barriers for electrons, in stacks with stoichiometric interfaces, HSE06 was 1.34 eV off on average (42% of their size), mostly too low. That failed our check, as it did no better between like cases than predicting no change. Against 8 measured barriers for electrons, in stacks with oxidised interfaces, HSE06 was 0.80 eV off on average (25% of their size), mostly too low. That failed our check, as it did no better between like cases than predicting no change. A defect's shift of the barrier had the measured sign in 9 of 9 cases in HSE06, as a median over sites, though 7 of those medians were under 0.1 eV. No formation energy or size of a shift was checked. Where this model's barriers differ from a real gate's, a defect inside the oxide can take another charge there, and its energy differs by about its charge times that. In r²SCAN, doubling the cell's area (at one k-point) lowered the formation energies of charged defects inside the oxide by 0.07 to 0.21 eV in HfO₂ (four cases, averaging 3.5% of their mean size) and by 0.4 to 0.5 eV in SiO₂ (three, 23%). It moved two in amorphous Al₂O₃ by −0.1 and +0.7 eV, the second of which had rebuilt the small cell's glass, and two at an interface by up to 0.06 eV. A harder search, from other random starts, agreed within 0.02 eV in 22 of 23 sampled cases, and lowered one O vacancy in a glass by 1.4 eV (23%). Both used only PET-MAD. Further starts from another learned potential lowered 5 of 50 cases by over 0.1 eV, by a median of 0.4 eV (19%) and up to 4.8, and the method says whether this case had those. No search annealed, so a lower form can still be missed, above all in a glass.", "notes": ["The barrier's shift is this form's, and not the defect's in general. In r²SCAN another form is 0.10 eV higher, and at this cell's density shifts it by −0.07 eV instead of +0.61.", "With a free spin HSE06 makes a false magnet of this electrode (0.32 μB on its average atom), so its values here have no spin.", "In LAK the spins of far atoms differ from the clean stack's, which adds noise to that energy."], "conventions": "A formation energy exchanges atoms with hcp Y and Si. A solid element has its r²SCAN structure and no spin, and a hybrid's energy for a metal is a doubtful zero. Edges and peaks count from the Fermi level, and the near atoms' places from the defect, with z rising through the oxide from interface 1 to 2. The barrier runs from the Fermi level to the oxide's conduction edge. The bands' shift fades towards a far electrode because the two are shorted. The barrier's shift follows that of the bands back to the nearer interface, and a positive one raises the electrode's effective work function. A peak is one in the density of Kohn–Sham states on the oxide's atoms near the defect, between −5 and +2.8 eV, and isn't a charge transition level. An orbital of both spins that lay wholly on those atoms would count as two states.", "the_site_in_the_clean_stack_in_r²SCAN": [{"atom": "Si127", "bonds_angstrom": ["O 1.61", "O 1.62", "O 1.64", "O 1.65"], "bader_charge": 3.34}], "formation_energy_eV": {"HSE06": -1.7, "LAK": -1.45, "r²SCAN": -1.64, "PBEsol": -1.75}, "electron_barrier_of_the_clean_interface_eV": {"HSE06": 3.34, "LAK": 2.76, "r²SCAN": 3.07, "PBEsol": 2.79}, "shift_of_that_barrier_eV": {"HSE06": 0.64, "LAK": 0.59, "r²SCAN": 0.61, "PBEsol": 0.61}, "agreement_of_the_functionals": {"formation_energy": "the same sign in all, with a spread of 0.30 eV, or 18% of its mean size", "shift_of_the_barrier": "the same sign in all, with a spread of 0.05 eV, or 8% of its mean size"}, "relaxed_structure": {"r²SCAN": {"bonds_angstrom": {"Y186": {"O184": 2.04, "O139": 2.11, "O165": 2.25, "O181": 2.48}}, "new_bonds_between_host_atoms_angstrom": {"Ru72–O181": 2.12, "Ru73–O165": 2.16, "Ru75–O181": 2.08}, "largest_move_of_a_host_atom_angstrom": {"within 5 Å": 1.45, "beyond": 0.35}, "near_atoms_angstrom": {"Y186": [0.0, 0.0, 0.0], "O184": [-1.66, 0.28, 1.15], "O139": [1.89, 0.58, 0.74], "O165": [-0.39, 1.88, -1.16], "O181": [-0.75, -2.01, -1.25], "Ru71": [0.35, -1.08, -2.69], "Ru74": [-1.52, 0.98, -2.67], "Ru70": [1.04, 1.55, -2.65], "Si122": [2.41, 0.5, 2.23], "O86": [1.06, 0.39, 3.17], "Si104": [-2.62, 1.06, 2.13], "Ru75": [-2.32, -1.67, -2.56], "Ru67": [2.94, -0.39, -2.64], "O113": [-2.73, 2.66, 1.69], "O178": [-0.18, -1.95, 3.73], "O88": [3.39, -0.8, 2.41], "O94": [-2.05, 1.0, 3.64]}}}, "other_minima_without_the_electronic_search": {"r²SCAN": [{"eV_higher": 0.1, "bonded_to": "four O"}, {"eV_higher": 0.15, "bonded_to": "four O"}]}, "electrons": {"HSE06": {"oxide_edges_nearest_the_defect_in_the_clean_stack_eV": {"valence": -4.13, "conduction": 3.34}, "those_edges_as_the_layer_of_defects_shifts_them_eV": {"valence": -3.65, "conduction": 3.82}, "peaks_that_it_adds_in_that_gap": "none found", "bader_electrons_gained_by_the_electrode": -0.26, "bader_charges": {"Y186": 2.21, "O184": -1.56, "O139": -1.58, "O165": -1.07, "O181": -1.06}, "their_changes_from_the_clean_stack": {"O184": 0.11, "O139": 0.1, "O165": 0.31, "O181": 0.35}, "shift_of_the_oxide's_bands_eV_by_distance_from_that_interface": {"6 Å": 0.5, "9 Å": 0.39, "11 Å": 0.29, "14 Å": 0.16, "17 Å": 0.06}}, "LAK": {"oxide_edges_nearest_the_defect_in_the_clean_stack_eV": {"valence": -3.46, "conduction": 2.76}, "those_edges_as_the_layer_of_defects_shifts_them_eV": {"valence": -3.01, "conduction": 3.21}, "peaks_that_it_adds_in_that_gap": [{"eV": 1.54, "state": "empty", "states_on_the_near_atoms": 0.4, "mostly_on": ["O181", "O165", "Y186"]}], "bader_electrons_gained_by_the_electrode": -0.29, "bader_charges": {"Y186": 2.2, "O184": -1.58, "O139": -1.59, "O165": -1.1, "O181": -1.08}, "their_changes_from_the_clean_stack": {"O184": 0.12, "O139": 0.11, "O165": 0.32, "O181": 0.34}, "spin_on_the_near_atoms_muB": 0.05, "shift_of_the_oxide's_bands_eV_by_distance_from_that_interface": {"6 Å": 0.46, "9 Å": 0.36, "11 Å": 0.26, "14 Å": 0.14, "17 Å": 0.05}}, "r²SCAN": {"oxide_edges_nearest_the_defect_in_the_clean_stack_eV": {"valence": -3.3, "conduction": 3.07}, "those_edges_as_the_layer_of_defects_shifts_them_eV": {"valence": -2.85, "conduction": 3.52}, "peaks_that_it_adds_in_that_gap": [{"eV": 1.52, "state": "empty", "states_on_the_near_atoms": 0.4, "mostly_on": ["O181", "O165", "Y186"]}], "bader_electrons_gained_by_the_electrode": -0.26, "bader_charges": {"Y186": 2.19, "O184": -1.56, "O139": -1.57, "O165": -1.06, "O181": -1.04}, "their_changes_from_the_clean_stack": {"O184": 0.12, "O139": 0.11, "O165": 0.33, "O181": 0.35}, "spin_on_the_near_atoms_muB": 0.0, "shift_of_the_oxide's_bands_eV_by_distance_from_that_interface": {"6 Å": 0.47, "9 Å": 0.37, "11 Å": 0.27, "14 Å": 0.14, "17 Å": 0.05}}, "PBEsol": {"oxide_edges_nearest_the_defect_in_the_clean_stack_eV": {"valence": -2.85, "conduction": 2.78}, "those_edges_as_the_layer_of_defects_shifts_them_eV": {"valence": -2.39, "conduction": 3.24}, "peaks_that_it_adds_in_that_gap": [{"eV": 1.42, "state": "empty", "states_on_the_near_atoms": 0.4, "mostly_on": ["O181", "O165", "Y186"]}], "bader_electrons_gained_by_the_electrode": -0.24, "bader_charges": {"Y186": 2.11, "O184": -1.51, "O139": -1.52, "O165": -0.99, "O181": -0.98}, "their_changes_from_the_clean_stack": {"O184": 0.13, "O139": 0.12, "O165": 0.32, "O181": 0.35}, "spin_on_the_near_atoms_muB": 0.0, "shift_of_the_oxide's_bands_eV_by_distance_from_that_interface": {"6 Å": 0.47, "9 Å": 0.37, "11 Å": 0.27, "14 Å": 0.14, "17 Å": 0.05}}}, "run_times": ["search of the defect's forms with the learned potential PET-MAD (185 atoms): 138 s on 16 vCPUs (Intel Xeon).", "relaxation with r²SCAN, 8 runs (185 atoms): 163 to 823 s each on 16 vCPUs (AMD EPYC, AMD EPYC 9755, Intel Xeon, Intel Xeon 6975P-C, Intel Xeon Platinum 8259CL).", "single point with r²SCAN, 4 runs (185 atoms): 195 to 492 s each on 16 vCPUs (AMD EPYC, Intel Xeon 6975P-C).", "relaxations with a learned potential, and not DFT (185 atoms): 12 s on one shared H100.", "single point with HSE06 (185 atoms): 1,002 s on one H200.", "single point with HSE06, 2 runs (185 atoms): 47 s each on one H100.", "single point with LAK, 2 runs (185 atoms): 747 to 4,068 s each on 16 vCPUs (AMD EPYC, AMD EPYC 9755).", "single point with PBEsol, 2 runs (185 atoms): 274 to 298 s each on 16 vCPUs (AMD EPYC)."]}